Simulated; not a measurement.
{"fragment": "Si(CH3)(OC(CH3)(CHC(CH3)(O)))", "formula": "SiC6H10O2", "face": "Ru(0001)", "about": "Part of a network of reactions for the thermal atomic layer deposition of Ru on itself. The slab was cut from the crystal at rev-vdW-DF2's lattice (a = 2.711, c = 4.276 Å), and is 6.4 Å thick, with its lowest 50% of atoms held. In rev-vdW-DF2's tests of this slab with Cl, CO and an adatom, a finer k-mesh than the energies' moved an energy of adsorption by up to 0.01 eV (0.5%), a wider cell (where the site was the same) by 0.01 eV (0.6%), and more held layers by 0.07 eV (3.3%), where the percentages are of those energies' mean size.", "method": "Plane-wave PAW DFT. rev-vdW-DF2 made the structures and vibrations, from starts that learned potentials proposed, and r²SCAN+rVV10, optB88-vdW and RPBE are single points on those structures. optB88-vdW is close kin to rev-vdW-DF2, so their agreement shows little, and RPBE has no dispersion, so it binds large fragments too weakly. A star marks what is adsorbed. Each fragment is alone in its cell on a clean face, where a film that grows is crowded and rough. Energies are electronic, with no zero-point energy unless they say so. The slab is Ru64, with its lowest 32 atoms held, in a cell of 1.02 nm² by 25 Å, with a dipole correction. Its k-mesh is 2×2 shifted for structures and 3×3 shifted for energies, which are extrapolated from a Gaussian smearing of 0.2 eV. Each energy had a search for lower electronic states. rev-vdW-DF2's also tested for a magnet, and the other methods have spin only where it found one. Free molecules and solids were relaxed in rev-vdW-DF2 too, in cells and meshes of their own, and each method has one cutoff for them and the slab. Atoms count as bonded within 1.22 times the sum of their covalent radii plus 0.1 Å, and hollows of different stacking aren't told apart. Wavenumbers are with the slab held still, so by the reduced mass the stretch of a bond to one of its atoms is too low, by up to about half where that atom is much the lighter.", "search": "The learned potential PET-MAD relaxed 112 starts, which were made by docking it at random sites. It then tried 96 changes to the lowest. Another learned potential relaxed 144 more starts. DFT relaxed 5 of the proposed structures.", "known_errors": ["Against 9 binding energies of H, O and small molecules on Ru, Rh and Ir, derived from measurements, the mean absolute error was 0.33 eV (29% of the mean size) in rev-vdW-DF2, 0.49 (43%) in r²SCAN+rVV10, 0.33 (29%) in optB88-vdW and 0.29 (25%) in RPBE. In rev-vdW-DF2, all of them were too strong. RPBE's error is mostly that of NH₃ and two alkanes, which it binds too weakly or not at all. In rev-vdW-DF2, 7 differences between them of over 0.2 eV (0.61 on average) were 25% off, and 100% had the right sign. So rev-vdW-DF2 missed our pass mark (0.2 eV and 25%, with differences under 50% off and 85% right in sign). Trends between faces are barely tested. No measured case had a halogen, a precursor or a large ligand, or was on Mo or a compound.", "A random 75 early fragments were searched again, about three times as hard and from another seed. In rev-vdW-DF2 that found a state over 0.1 eV lower (3% of a mean formation energy) in 6 of them, by at most 0.8 eV. The larger ones among them had had about 50 to 65 starts on PET-MAD, where later ones have 112."], "first_starts_that_became_something_else_on_PET-MAD": {"cyclo[C(CH3)CHC(CH3)OSi(CH3)O]*": 12}, "formation_energy_eV": {"reaction": "6 CH4(g) + SiH4(g) + 2 H2O(g) → Si(CH3)(OC(CH3)(CHC(CH3)(O)))* + 11 H2(g)", "rev-vdW-DF2": 2.03, "r²SCAN+rVV10": 2.29, "optB88-vdW": 2.04, "RPBE": 5.45, "range": "3.42 eV, 116% of their mean size (0.26 eV without RPBE)", "signs": "agree"}, "in_rev-vdW-DF2": {"bonded": "Si to 3 Ru; O to 1 Ru (×2); C to 1 Ru (×2)", "bonds_to_the_slab_Å": {"Si5–Ru(s)": [2.36, 2.4, 2.74], "O6–Ru(s)": [2.2], "C7–Ru(s)": [2.2], "C12–Ru(s)": [2.22], "O19–Ru(s)": [2.05]}, "own_bonds_Å": {"C1–Si5": 1.88, "Si5–O6": 1.77, "O6–C7": 1.47, "C7–C8": 1.52, "C7–C12": 1.5, "C12–C14": 1.42, "C14–C15": 1.51, "C14–O19": 1.32}, "bader_charge_e": -0.32, "bader_charges_e": {"C1": -0.71, "Si5": 1.68, "O6": -1.23, "C7": 0.27, "C8": 0.02, "C12": -0.12, "C14": 0.62, "C15": -0.01, "O19": -1.07}, "work_function_eV": {"clean": 5.3, "with_it": 4.36}, "d_band_centre_of_the_bonded_atoms_when_clean_eV": -1.46, "largest_move_of_a_slab_atom_Å": 0.09, "wavenumbers_cm-1": "84 95 106 114 128 144 159 191 205 230 255 273 283 289 304 313 354 426 449 495 550 586 630 694 712 726 771 804 875 913 968 978 1007 1037 1146 1154 1213 1298 1332 1347 1356 1390 1392 1395 1420 1425 1437 2682 2888 2932 2936 2982 3013 3016 3027 3030 3036", "poses_and_their_eV_above_it_on_the_structures_mesh": [["Si to 3 Ru; O to 1 Ru (×2); C to 1 Ru (×2)", 0.0], ["Si to 2 Ru; C to 1 Ru (×2); C to 2 Ru; O to 2 Ru", 0.03], ["Si to 3 Ru; C to 1 Ru (×2); C to 2 Ru; H to 1 Ru; O to 1 Ru", 0.12], ["Si to 3 Ru; C to 1 Ru (×2); O to 1 Ru", 0.23], ["Si to 3 Ru; O to 1 Ru; C to 1 Ru (×2); C to 2 Ru; O to 2 Ru", 0.26]], "structure_Å": "C1 0.00 0.00 3.64; H2 0.85 0.69 3.59; H3 -0.84 0.50 4.15; H4 0.29 -0.88 4.23; Si5 -0.50 -0.50 1.90; O6 -1.80 -1.67 2.13; C7 -1.60 -3.13 2.08; C8 -0.65 -3.59 3.17; H9 -1.04 -3.28 4.16; H10 0.35 -3.16 3.03; H11 -0.57 -4.68 3.15; C12 -3.00 -3.65 2.18; H13 -3.71 -2.98 2.68; C14 -3.31 -5.04 2.25; C15 -4.62 -5.51 2.84; H16 -4.41 -6.00 3.80; H17 -5.34 -4.69 2.98; H18 -5.10 -6.31 2.22; O19 -2.40 -5.98 2.06; Ru(s) 0.55 -1.42 0.00; Ru(s) -0.91 0.98 0.05; Ru(s) -2.26 -1.39 0.00; Ru(s) -0.90 -3.68 0.07; Ru(s) -3.62 -3.76 0.05; Ru(s) -2.23 -6.09 0.02"}, "run_times": ["a search for a fragment's poses with the learned potential PET-MAD (83 atoms): 896 s on 16 vCPUs (Intel Xeon).", "relaxations with a learned potential, and not DFT (83 atoms): 44 s on one shared H100.", "rev-vdW-DF2 relaxation of a slab, 6 runs (64 to 83 atoms): 29 to 457 s each on 16 vCPUs (AMD EPYC, Intel Xeon).", "rev-vdW-DF2 single point on a slab, with a search for lower electronic states, 4 runs (64 to 83 atoms): 18 to 381 s each on 16 vCPUs (AMD EPYC, Intel Xeon).", "r²SCAN+rVV10 single point on a slab, with a search for lower electronic states, 2 runs (64 to 83 atoms): 115 to 295 s each on 16 vCPUs (AMD EPYC, Intel Xeon).", "optB88-vdW single point on a slab, with a search for lower electronic states, 2 runs (64 to 83 atoms): 35 to 74 s each on 16 vCPUs (AMD EPYC, Intel Xeon).", "RPBE single point on a slab, with a search for lower electronic states, 2 runs (64 to 83 atoms): 31 to 62 s each on 16 vCPUs (AMD EPYC).", "rev-vdW-DF2 force constants of an adsorbate by finite differences in the DFT code, 4 runs (83 atoms): 437 to 964 s each on 16 vCPUs (AMD EPYC, Intel Xeon)."]}